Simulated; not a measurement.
{"formula": "C14H10F3NO", "space_group": "P-1", "property": "spin–orbit splittings at the band edges", "method": {"name": "r²SCAN with spin–orbit coupling", "program": "dft", "known_error": "In our tests on 11 semiconductors with no atom heavier than tellurium, r²SCAN's split-off energies were typically 5% under the measured ones (in Carrier and Wei, arXiv:cond-mat/0403409), while its gaps are usually too narrow, and its spin splittings have had only one test against measurement (Sakano et al., arXiv:1205.3005)."}, "notes": ["The bands, and so the gap, were made self-consistent with spin–orbit coupling, with no atom moved.", "The crystal has an inversion, which with time reversal keeps every level twofold, so no band's spins are split.", "Coordinates of k are in the reciprocal axes of the conventional cell.", "The remaining notes are on the crystal's structure and ground state.", "In a crystal of molecules, the gap in r²SCAN+rVV10 was typically 35 to 45% narrower than by G₀W₀ in our tests."], "structure": {"cell": {"a": 5.397, "b": 7.358, "c": 14.038, "alpha": 75.99, "beta": 81.54, "gamma": 89.23}, "sites": [["C", "2i", 0.0573, 0.1619, 0.3362], ["C", "2i", 0.0546, 0.7674, 0.8287], ["C", "2i", 0.1117, 0.1592, 0.2369], ["C", "2i", 0.1662, 0.7617, 0.6288], ["C", "2i", 0.1836, 0.6526, 0.2446], ["C", "2i", 0.1941, 0.6569, 0.3421], ["C", "2i", 0.277, 0.6922, 0.7935], ["C", "2i", 0.335, 0.6889, 0.694], ["C", "2i", 0.3485, 0.7411, 0.0651], ["C", "2i", 0.3777, 0.7342, 0.1703], ["C", "2i", 0.4012, 0.7396, 0.3657], ["C", "2i", 0.403, 0.1832, 0.7091], ["C", "2i", 0.4252, 0.7465, 0.4693], ["C", "2i", 0.415, 0.1837, 0.8071], ["H", "2i", 0.0094, 0.7674, 0.9063], ["H", "2i", 0.0252, 0.5857, 0.2265], ["H", "2i", 0.0458, 0.7713, 0.4959], ["H", "2i", 0.0418, 0.593, 0.3993], ["H", "2i", 0.19, 0.11, 0.3868], ["H", "2i", 0.2861, 0.1006, 0.2106], ["H", "2i", 0.2436, 0.1192, 0.69], ["H", "2i", 0.2654, 0.1194, 0.8653], ["H", "2i", 0.408, 0.6342, 0.8439], ["H", "2i", 0.5071, 0.6289, 0.6676], ["O", "2i", 0.3683, 0.2525, 0.5033], ["N", "2i", 0.2033, 0.7542, 0.5285], ["F", "2i", 0.1682, 0.8632, 0.0351], ["F", "2i", 0.2763, 0.5744, 0.0532], ["F", "2i", 0.4413, 0.2037, 0.9993]], "relaxed_in": "r²SCAN+rVV10", "starting_structure": "a measured one from the Crystallography Open Database"}, "values": {"r²SCAN_gap_without_the_coupling_eV": 3.12, "r²SCAN_gap_with_the_coupling_eV": 3.12, "valence_top_at": "zone-boundary point k = (0, 0, 0.5)", "conduction_bottom_at": "near k = (0.5, 0.33, 0.58)", "valence_spin_splitting_meV": 0, "valence_spin_splitting_coefficient_α_eV_Å": 0, "conduction_spin_splitting_meV": 0, "conduction_spin_splitting_coefficient_α_eV_Å": 0}, "ground_state": {"method": "r²SCAN+rVV10", "program": "dft", "energy_above_hull_meV_per_atom": 246, "magnetic_order": "none"}, "notes_on_the_results": {"notes": ["Without the coupling, neither edge is a threefold level that lies clear of the other bands, so no split-off energy is given.", "The remaining notes are on the crystal's structure and ground state.", "Its volume ends 6% smaller than in the measured structure from which it began. The calculation leaves out thermal and zero-point expansion."]}, "run_times": {"this_property": ["r²SCAN single point, 2 runs (58 atoms): 6 s (18 k-points) and 15 s (96 k-points) on 16 vCPUs (AMD EPYC).", "r²SCAN single point with band energies, 3 runs (58 atoms, 18 k-points): from 7 s (bands at 15 k-points) to 54 s (bands at 111 k-points) on 16 vCPUs, summing to 80 s.", "r²SCAN+SOC single point with band energies (58 atoms, 18 k-points, with a search for the band edges over many further k-points): 51 s on 16 vCPUs (Intel Xeon).", "Together these used 41 vCPU-minutes."]}}